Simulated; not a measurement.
{"formula": "NiGa2CrO6", "space_group": "C2/c", "property": "Bader charges", "method": {"name": "r²SCAN+U (U = 2.4 eV on Ni and 1 eV on Cr), with Bader's analysis of the density", "program": "our DFT code", "known_error": "In our tests on over 100 crystals, our DFT code's and VASP's mean charges of an element differed by 0.01 e in the median, and by about 0.3 e at most, in perchlorates, where our DFT code's match a calculation with all the electrons."}, "notes": ["Sites are numbered by element in the order of the structure's list, and are given only where an element's atoms differ by 0.05 e or more.", "A Bader charge is not an oxidation state: in a salt it's usually smaller, and in an alloy it also counts how the atoms share the space.", "Our own script averages the atoms' charges, and gives any maximum of the density on a bond between two like atoms of a non-metal or metalloid to those atoms.", "Electrons between the atoms, as in an electride, count as an atom's unless the density has a maximum there.", "The remaining notes are on the crystal's structure and ground state.", "r²SCAN+U can choose the wrong magnetic order, or give one to a crystal that really has none."], "caution": "The crystal's structure or ground state is in some doubt; see the notes after the results.", "values": {"mean_charges_e": {"Ni": 1.37, "Ga": 1.94, "Cr": 2.1, "O": -1.22}, "charges_of_unlike_sites_e": {"O1": -1.15, "O2": -1.24, "O3": -1.28}, "mean_basin_volumes_Å3": {"Ni": 8.5, "Ga": 8.5, "Cr": 6.9, "O": 12.1}}, "structure": {"cell": {"a": 9.421, "b": 8.807, "c": 5.117, "beta": 98.77}, "sites": [["Ni", "4e", 0, 0.0847, 0.25], ["Ga", "8f", 0.1889, 0.4047, 0.301], ["Cr", "4e", 0, 0.7371, 0.25], ["O", "8f", 0.1058, 0.2519, 0.088], ["O", "8f", 0.1135, 0.0968, 0.6286], ["O", "8f", 0.1306, 0.4139, 0.6313]], "relaxed_in": "r²SCAN+U (U = 2.4 eV on Ni and 1 eV on Cr)", "starting_structure": "a calculated one from the Alexandria database"}, "ground_state": {"method": "r²SCAN+U", "program": "our DFT code", "energy_above_hull_meV_per_atom": 70, "magnetic_order": "ferromagnetic", "kind_of_order_is_decided_in_this_method": false}, "notes_on_the_results": {"notes": ["The remaining notes are on the crystal's structure and ground state.", "The magnetic order is undecided, since the lowest states are too close to rank with confidence.", "The gap depends on the order: in r²SCAN+U and on the same k-points, another state, with opposed spins and no net moment, has a gap of 0.20 eV.", "The crystal comes out as a metal with its U, which suits insulators: a U favours moments, and an order of charges or orbitals that would open a gap can be missed."]}, "run_times": {"this_property": ["Our DFT code, r²SCAN+U single point with Bader charges (20 atoms, 512 k-points, spin-polarised): 93 s on 16 vCPUs (AMD EPYC)."]}}